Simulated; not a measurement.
{"formula": "Hf4Al3", "space_group": "P6/mmm", "property": "phonon-limited electrical resistivity", "method": {"name": "Harmonic phonons and their coupling to the electrons by linear response in r²SCAN, without spin–orbit coupling, and then the Boltzmann equation, whose result our own script scales to the converged plasma energy", "program": "dft", "known_error": "In our tests it gave 0.35 to 1.6 times the measured resistivities of 37 compounds, and typically 0.85 times."}, "notes": ["The mesh of phonons stands for a supercell 16 Å wide. The electrons' smearing of 0.4 eV, with which the phonons were calculated, can hide a weak charge-density wave. For the sums over the Fermi surface, the phonons and their coupling were interpolated onto a much denser mesh.", "The resistivity that is given without an axis is the inverse of the conductivity's mean over directions, the mean free path is a mean too, and the plasma energy a root mean square.", "In our tests on 20 superconductors, λ in r²SCAN was typically 1.5 times the value inferred from experiment."], "caution": "Some of these results are doubtful; see the notes after them.", "structure": {"cell": {"a": 5.338, "c": 5.404}, "sites": [["Hf", "2c", "1/3", "2/3", 0], ["Hf", "2e", 0, 0, 0.2401], ["Al", "3g", 0.5, 0, 0.5]], "relaxed_in": "r²SCAN", "starting_structure": "a calculated one from the Materials Project"}, "values": {"resistivity_300K_microohm_cm": 21, "resistivity_by_axis_300K_microohm_cm": {"a": 31, "c": 13}, "resistivity_rise_300K_percent_per_K": 0.36, "resistivity_77K_microohm_cm": 3.4, "resistivity_of_8nm_wire_along_best_of_three_axes_300K_microohm_cm": 19, "current_weighted_mean_free_path_300K_nm": 12, "drude_lifetime_300K_fs": 19, "electronic_thermal_conductivity_by_wiedemann_franz_300K_W_per_m_K": 35, "plasma_energy_eV": 3.5, "plasma_energy_by_axis_eV": {"a": 2.7, "c": 4.7}, "root_mean_square_fermi_speed_1e6_m_per_s": 0.52, "states_of_both_spins_at_fermi_level_per_eV_per_atom": 0.33, "electron_phonon_coupling_lambda": 0.2, "transport_electron_phonon_coupling": 0.23, "phonon_energy_below_which_half_of_the_transport_coupling_lies_meV": 15, "phonon_energy_below_which_half_of_the_resistivity_at_77K_lies_meV": 14}, "ground_state": {"method": "r²SCAN", "program": "dft", "energy_above_hull_meV_per_atom": 0, "magnetic_order": "none"}, "notes_on_the_results": {"notes": ["In μΩ cm, the resistivity is 1207 times the transport coupling, λ_tr, over the square of the plasma energy in eV, times 0.95 for how fully 300 K excites the phonons, and times 0.99 for the rest: the current favours the states that scatter least, and the bands change within kT of the Fermi level. The rise with temperature and the value at 77 K are by Ziman's formula, which at 77 K lay 10 to 80% above the full Boltzmann equation in our tests.", "The wire is a square one along c, the best of three directions at right angles, whose walls scatter every electron diffusely. Wires in other directions may differ: in our two tests on cubic metals, they gave up to 7% more in NiAl, and about twice as much in ReO₃.", "The mean free path isn't scaled to the converged plasma energy, and its convergence with the mesh for the Fermi surface wasn't checked. With an eighth of the points on the mesh for the Fermi surface, the resistivity comes out 8% lower, and changes by up to 13% along single directions, and the wire's differs by 20%. That is usually mostly the coarser mesh's own error, and no error bar. The full mesh's density of states is within 3% of the converged one. The phonons' own mesh wasn't refined. The phonons were calculated directly at none of the wavevectors that would double the primitive cell, so an instability there could be missed."]}, "run_times": {"this_property": ["r²SCAN single point, 2 runs (7 atoms): 7 s (5×5×5 k-mesh) and 13 s (9×9×9 k-mesh) on 4 vCPUs (AMD EPYC).", "r²SCAN relaxation (7 atoms, 7×7×7 k-mesh, 3 steps): 9 s on 4 vCPUs (AMD EPYC).", "r²SCAN DFPT electron–phonon coupling with its ground state, Boltzmann resistivity and Eliashberg equations (7 atoms, 6×6×6 k-mesh, 3×3×3 q-mesh, 16×16×16 fine k- and q-mesh): 80 min on 60 vCPUs (Intel Xeon).", "Together these used 80 vCPU-hours."]}}